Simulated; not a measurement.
{"formula": "C20H30N2O6P2", "space_group": "P-1", "property": "orbital make-up of the electronic states", "method": {"name": "r²SCAN+rVV10, with Löwdin's projections of the states", "program": "our DFT code", "known_error": "In our tests on 61 crystals, our DFT code and VASP agreed within 0.05 eV on a centre and 1 point on a share nine times in ten, but another choice of orbitals often changes a share by 10 to 60% of itself, and typically moves a centre by 0.1 eV, or by 0.3 for an early metal's d and 0.7 for a metal's p."}, "notes": ["Our DFT code projects the states on free atoms' orbitals, made orthogonal by Löwdin's method, and our own script averages over energy, so counts and shares are approximate.", "A shell's centre is the mean energy of the middle 80% of its filled states, over all its element's atoms, and its marks are the means around their 10% and 90% points. Its count includes its share of the bonds, so a formally empty shell has one too.", "What a shell has below the lowest energy that is counted, as in the 2s bands of N, O and F, is left out, so its count can be short.", "Energies are from the valence-band top, and states are counted down to −12 eV. A shell may have gaps between its marks, so its centre is a mean and needn't be a level. Weight in a distant band can pull a mark far out, and the centre too.", "The shares of the highest filled and the lowest empty state are means over any states that are degenerate with them. Those within 0.3 eV can differ, since a flatter band nearby can outweigh that state.", "The rest of the states lies in shells that aren't named, such as most elements' outer s, or in no orbital, as between the atoms.", "The remaining notes are on the crystal's structure and ground state.", "In a crystal of molecules, the gap in r²SCAN+rVV10 was typically 35 to 45% narrower than by G₀W₀ in our tests."], "values": {"filled_shells": {"C 2p": {"electrons_per_atom": 2.9, "centre_eV": -4.51, "lower_mark_eV": -8.5, "upper_mark_eV": -1.3}, "H 1s": {"electrons_per_atom": 0.7, "centre_eV": -4.86, "lower_mark_eV": -9.7, "upper_mark_eV": -2.1}, "P 3p": {"electrons_per_atom": 1.3, "centre_eV": -5.5, "lower_mark_eV": -8.9, "upper_mark_eV": -2.1}, "O 2p": {"electrons_per_atom": 4.8, "centre_eV": -3.4, "lower_mark_eV": -7.9, "upper_mark_eV": -1.1}, "N 2p": {"electrons_per_atom": 3.6, "centre_eV": -2.96, "lower_mark_eV": -8.8, "upper_mark_eV": -0.1}}, "shares_within_0.3_eV_of_the_valence_band_top_percent": {"C 2p": 58, "N 2p": 31, "H 1s": 2, "O 2p": 1, "the rest": 8}, "shares_within_0.3_eV_of_the_conduction_band_bottom_percent": {"C 2p": 74, "N 2p": 20, "H 1s": 1, "the rest": 4}, "shares_of_the_highest_filled_state_percent": {"N 2p": 55, "C 2p": 26, "H 1s": 3, "O 2p": 2, "the rest": 15}, "shares_of_the_lowest_empty_state_percent": {"C 2p": 75, "N 2p": 19, "H 1s": 1, "the rest": 5}}, "structure": {"cell": {"a": 7.244, "b": 8.343, "c": 9.474, "alpha": 95.02, "beta": 96.85, "gamma": 106.81}, "sites": [["C", "2i", 0.0016, 0.195, 0.2286], ["C", "2i", 0.0834, 0.8711, 0.3791], ["C", "2i", 0.0916, 0.7682, 0.2583], ["C", "2i", 0.1552, 0.9184, 0.8861], ["C", "2i", 0.2724, 0.7547, 0.2327], ["C", "2i", 0.2679, 0.5227, 0.5884], ["C", "2i", 0.2891, 0.6417, 0.1065], ["C", "2i", 0.3885, 0.5722, 0.7349], ["C", "2i", 0.4142, 0.9495, 0.4476], ["C", "2i", 0.4362, 0.8482, 0.3293], ["H", "2i", 0.0497, 0.7955, 0.6682], ["H", "2i", 0.0401, 0.2979, 0.8158], ["H", "2i", 0.0555, 0.1153, 0.598], ["H", "2i", 0.1289, 0.1496, 0.2431], ["H", "2i", 0.1057, 0.9151, 0.9905], ["H", "2i", 0.1193, 0.5238, 0.5971], ["H", "2i", 0.1759, 0.6322, 0.016], ["H", "2i", 0.19, 0.0488, 0.8633], ["H", "2i", 0.2889, 0.8822, 0.893], ["H", "2i", 0.2629, 0.3961, 0.5439], ["H", "2i", 0.3286, 0.4877, 0.8112], ["H", "2i", 0.3277, 0.6099, 0.5143], ["H", "2i", 0.4014, 0.7014, 0.7782], ["H", "2i", 0.4311, 0.6866, 0.07], ["H", "2i", 0.4194, 0.1565, 0.6853], ["P", "2i", 0.2684, 0.4282, 0.1383], ["O", "2i", 0.0636, 0.3678, 0.1921], ["O", "2i", 0.2931, 0.3241, 0.0116], ["O", "2i", 0.4158, 0.4353, 0.278], ["N", "2i", 0.2396, 0.9601, 0.4727]], "relaxed_in": "r²SCAN+rVV10", "starting_structure": "a measured one from the Crystallography Open Database"}, "ground_state": {"method": "r²SCAN+rVV10", "program": "our DFT code", "energy_above_hull_meV_per_atom": 168, "magnetic_order": "none"}, "notes_on_the_results": {"notes": ["The remaining notes are on the crystal's structure and ground state.", "Its volume ends 5% smaller than in the measured structure from which it began. The calculation leaves out thermal and zero-point expansion."]}, "run_times": {"this_property": ["Our DFT code, r²SCAN+rVV10 single point with density of states (60 atoms, 48 k-points, 336-point k-mesh for the density of states): 1.7 min on 16 vCPUs (AMD EPYC)."]}}